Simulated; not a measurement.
{"formula": "Pb2OICl", "space_group": "Cmme", "property": "orbital make-up of the electronic states", "method": {"name": "r²SCAN+rVV10, with Löwdin's projections of the states", "program": "our DFT code", "known_error": "In our tests on 61 crystals, our DFT code and VASP agreed within 0.05 eV on a centre and 1 point on a share nine times in ten, but another choice of orbitals often changes a share by 10 to 60% of itself, and typically moves a centre by 0.1 eV, or by 0.3 for an early metal's d and 0.7 for a metal's p."}, "notes": ["Our DFT code projects the states on free atoms' orbitals, made orthogonal by Löwdin's method, and our own script averages over energy, so counts and shares are approximate.", "A shell's centre is the mean energy of the middle 80% of its filled states, over all its element's atoms, and its marks are the means around their 10% and 90% points. Its count includes its share of the bonds, so a formally empty shell has one too.", "What a shell has below the lowest energy that is counted, as in the 2s bands of N, O and F, is left out, so its count can be short.", "Energies are from the valence-band top, and states are counted down to −12 eV, or −17 for Pb 6s. A shell may have gaps between its marks, so its centre is a mean and needn't be a level. Weight in a distant band can pull a mark far out, and the centre too.", "The shares of the highest filled and the lowest empty state are means over any states that are degenerate with them. Those within 0.3 eV can differ, since a flatter band nearby can outweigh that state.", "The rest of the states lies in shells that aren't named, such as most elements' outer s, or in no orbital, as between the atoms.", "These states are calculated without spin–orbit coupling, which would split I 5p and Pb 6p.", "The remaining notes are on the crystal's structure and ground state.", "The gap in r²SCAN+rVV10 is typically 20 to 30% too narrow, by our tests.", "With spin–orbit coupling a gap in r²SCAN+rVV10 is usually too narrow, so it needn't be nearer the real one than the gap without."], "structure": {"cell": {"a": 6.228, "b": 13.198, "c": 6.548}, "sites": [["Pb", "8m", 0, 0.0999, 0.1811], ["O", "4a", 0.25, 0, 0], ["I", "4g", 0, 0.25, 0.7546], ["Cl", "4b", 0.25, 0, 0.5]], "relaxed_in": "r²SCAN+rVV10", "starting_structure": "a calculated one, made by putting other elements into a structure from the Materials Project or the Crystallography Open Database and relaxing it with the learned potential PET-OMat"}, "values": {"filled_shells": {"Pb 6s": {"electrons_per_atom": 1.9, "centre_eV": -5.98, "lower_mark_eV": -7.4, "upper_mark_eV": -0.7}, "Pb 6p": {"electrons_per_atom": 1.2, "centre_eV": -2.61, "lower_mark_eV": -6.0, "upper_mark_eV": -0.9}, "O 2p": {"electrons_per_atom": 4.9, "centre_eV": -2.18, "lower_mark_eV": -5.6, "upper_mark_eV": -0.7}, "I 5p": {"electrons_per_atom": 5.4, "centre_eV": -0.97, "lower_mark_eV": -2.6, "upper_mark_eV": -0.3}, "Cl 3p": {"electrons_per_atom": 5.4, "centre_eV": -2.27, "lower_mark_eV": -4.3, "upper_mark_eV": -0.6}}, "shares_within_0.3_eV_of_the_valence_band_top_percent": {"I 5p": 48, "O 2p": 19, "Pb 6s": 17, "Cl 3p": 12, "Pb 6p": 3, "the rest": 1}, "shares_within_0.3_eV_of_the_conduction_band_bottom_percent": {"Pb 6p": 79, "I 5p": 2, "O 2p": 1, "Pb 6s": 1, "Cl 3p": 1, "the rest": 16}, "shares_of_the_highest_filled_state_percent": {"I 5p": 42, "O 2p": 27, "Pb 6s": 19, "Cl 3p": 8, "Pb 6p": 2, "the rest": 1}, "shares_of_the_lowest_empty_state_percent": {"Pb 6p": 82, "the rest": 17}}, "ground_state": {"method": "r²SCAN+rVV10", "program": "our DFT code", "energy_above_hull_meV_per_atom": 7, "magnetic_order": "none"}, "run_times": {"this_property": ["Our DFT code, r²SCAN+rVV10 single point with density of states (10 atoms, 100 k-points, 900-point k-mesh for the density of states): 16 s on 16 vCPUs (AMD EPYC)."]}}